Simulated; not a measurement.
{"material": "NiB on AlGaAs₂(001)", "family": "metallic compounds on III–V and II–VI semiconductors", "design": {"semiconductor": "AlGaAs2", "face": "(001)", "contact": "NiB"}, "name": "NiB on AlGaAs₂(001)", "semiconductor": "AlGaAs2", "semiconductor_face": "(001)", "contact": "NiB", "contact_structure": "relaxed from COD 9008947", "contact_space_group": "Cmcm", "spin": "none, so any magnetic order is left out", "terminating_element": null, "segregated_element": null, "method": "Periodic cells of alternating semiconductor and contact, each with two interfaces and its own orientation of the contact, which takes the strain. The learned potential PET-MAD chose each cell's endings and arrangement. Our DFT code then relaxed all but the semiconductor's middle in r²SCAN (PAW, 480 eV). A barrier joins r²SCAN's Fermi level to the bulk's HSE06 band edges through the electrostatic potential in that middle, with spin–orbit coupling in the valence edge. It and the interface energy are means of the cell's two interfaces. The interface energy is against the bulk semiconductor and the strained contact, whose strain energy is the learned potential's, at the chemical potentials given, which are in the middle of any range that is left free, and against the pure element for any added atoms. That with no reservoir has each cell at the potentials that favour it least, of those that the two crystals allow with the difference between the two mixed elements held as given. A relaxation has settled once its forces are under 0.12 eV/Å and the next step promises under 0.03 eV, or once they are under 0.35 eV/Å and two steps have gained under 0.03 eV.", "check_against_measurements": {"summary": "This method failed its comparison with measurements on such contacts. Against 47 published barriers of cleanly laid contacts on III–V crystals, nearly all pure metals and two on an antimony-covered face, it was 0.30 eV off (root mean square), and 0.19 eV too low on average. The difference between two contacts on one crystal was 0.22 eV off, which is worse than the 0.17 eV of predicting none, though the difference between two semiconductors under one metal did beat that. These compounds, the ordered alloys and interface energies are unchecked. So these values are this method's, and aren't known to be a real contact's.", "properties": {}}, "notes": ["with one cell, the barrier is that of the arrangement found, and another search could give a different one", "arsenic's chemical potential is against its layers as r²SCAN relaxed them, which lie much further apart than in grey arsenic", "every interface is clean and at 0 K; the search lets the outer 3 to 4 Å of each crystal mix, which for a reactive metal can take up most or all of the contact, as that may be only 11 Å thick", "the search is short and can miss the lowest arrangement, and the barriers have no image lowering or band bending", "the k-mesh is shifted to leave out the zone's centre, so states at a band's very edge aren't sampled; a negative barrier means that the Fermi level lies in the band, and its size is rough", "VASP supplied the band edges' small steps from the k-mesh to the true extrema, and the spin–orbit shift", "the two mixed elements' chemical potentials differ as the energies of formation of AlAs and GaAs do, or as nearly as the contact allows", "AlGaAs₂ is an ordered crystal, which stands for the alloy with equal parts", "a parent compound's calculated gap is 0.2 to 0.4 eV too narrow, so this crystal's is probably narrower than the real alloy's"], "caution": "Some of these results are doubtful; see the notes after them.", "electron_barrier_eV": 0.81, "hole_barrier_eV": 0.93, "hse06_band_gap_eV": 1.74, "interface_energy_J_per_m2": 0.98, "interface_energy_with_no_reservoir_J_per_m2": 1.47, "values_are": "means over the cells", "cells_without_a_result": 0, "barrier_standard_error_eV": 0.31, "barrier_standard_error_is": "from the difference between a cell's two interfaces", "chemical_potentials_against_the_elements_eV": {"Al": -0.79, "Ga": -0.45, "As": -0.45, "Ni": -0.25, "B": -0.25}, "cells": [{"contact_face": "(110)", "contact_strains_percent": [2.1, 1.6], "area_angstrom2": 96.7, "formula": "Al24As41B64Ga21Ni81", "electron_barrier_eV": 0.81, "hole_barrier_eV": 0.93, "interface_energy_J_per_m2": 0.98, "rough_electron_barriers_at_the_semiconductors_upper_and_lower_faces_from_the_field_in_its_middle_eV": [1.12, 0.5], "depth_of_the_deepest_atom_whose_bonding_differs_from_the_bulks_angstrom": 5.7, "k_mesh": [4, 2, 1], "largest_force_eV_per_angstrom": 0.061, "relaxation_settled": true, "thickest_mixed_layer_angstrom": 0.8, "contact_atoms": 145, "contact_atoms_over_3.6_angstrom_from_the_semiconductors": 93, "structure_from_the_learned_potential": {"lattice_angstrom": [[8.029, 0.0, 0.0], [0.0, 12.044, 0.0], [-2.962, -5.762, 32.463]], "species": ["Ni", "Ni", "Ni", "Ni", "Ni", "Ni", "Ni", "Ni", "B", "B", "B", "B", "B", "B", "B", "B", "B", "B", "B", "B", "B", "B", "B", "B", "Ni", "Ni", "Ni", "Ni", "Ni", "Ni", "Ni", "Ni", "Ni", "Ni", "Ni", "Ni", "Ni", "Ni", "Ni", "Ni", "Al", "Al", "Al", "Al", "Al", "Al", "As", "As", "As", "As", "As", "As", "Ga", "Ga", "Ga", "Ga", "Ga", "Ga", "As", "As", "As", "As", "As", "As", "Al", "Al", "Al", "Al", "Al", "Al", "As", "As", "As", "As", "As", "As", "Ga", "Ga", "Ga", "Ga", "Ga", "Ga", "As", "As", "As", "As", "As", "As", "Al", "Al", "Al", "Al", "Al", "Al", "As", "As", "As", "As", "As", "As", "Ga", "Ga", "Ga", "Ga", "Ga", "Ga", "As", "As", "As", "As", "As", "As", "Al", "Al", "Al", "Al", "Al", "Al", "Ni", "As", "As", "As", "As", "As", "Ga", "Ga", "Ga", "Ni", "Ni", "Ni", "Ni", "Ni", "Ni", "Ni", "Ni", "Ni", "Ni", "Ni", "Ni", "Ni", "Ni", "Ni", "Ni", "B", "B", "B", "B", "B", "B", "B", "B", "B", "B", "B", "B", "B", "B", "B", "B", "Ni", "Ni", "Ni", "Ni", "Ni", "Ni", "Ni", "Ni", "Ni", "Ni", "Ni", "Ni", "Ni", "Ni", "Ni", "Ni", "B", "B", "B", "B", "B", "B", "B", "B", "B", "B", "B", "B", "B", "B", "B", "B", "Ni", "Ni", "Ni", "Ni", "Ni", "Ni", "Ni", "Ni", "Ni", "Ni", "Ni", "Ni", "Ni", "Ni", "Ni", "Ni", "B", "B", "B", "B", "B", "B", "B", "B", "B", "B", "B", "B", "B", "B", "B", "B", "Ni", "Ni", "Ni", "Ni", "Ni", "Ni", "Ni", "Ni"], "cartesian_positions_angstrom": [[2.977, 0.009, -13.86], [6.992, 0.009, -13.86], [2.983, 3.054, -13.789], [6.998, 3.054, -13.788], [2.982, 9.003, -13.784], [6.997, 9.003, -13.784], [6.998, 6.028, -13.677], [2.983, 6.028, -13.678], [0.983, 3.021, -12.994], [4.997, 3.021, -12.994], [0.981, 9.035, -12.989], [4.996, 9.036, -12.989], [0.988, 0.007, -13.028], [5.003, 0.007, -13.027], [1.017, 6.028, -12.888], [5.032, 6.028, -12.887], [4.004, 1.495, -12.635], [8.019, 1.495, -12.635], [8.018, 10.562, -12.634], [4.004, 10.562, -12.634], [0.018, 7.552, -12.494], [0.018, 4.502, -12.498], [4.033, 4.502, -12.498], [4.033, 7.552, -12.493], [2.016, 1.497, -12.103], [6.031, 1.497, -12.103], [2.016, 10.562, -12.102], [6.031, 10.562, -12.102], [2.039, 4.449, -11.828], [6.054, 4.448, -11.826], [2.039, 7.606, -11.825], [6.054, 7.607, -11.825], [3.959, 0.006, -11.316], [7.975, 0.007, -11.316], [0.015, 9.142, -11.192], [0.013, 2.917, -11.196], [4.028, 2.918, -11.196], [4.029, 9.141, -11.192], [0.019, 6.025, -11.14], [4.034, 6.025, -11.14], [6.031, 2.465, -9.98], [6.032, 9.599, -9.979], [2.017, 2.462, -9.98], [2.017, 9.601, -9.979], [2.018, 6.024, -9.921], [6.032, 6.024, -9.921], [4.025, 2.089, -8.576], [0.01, 2.089, -8.576], [4.025, 9.961, -8.573], [0.01, 9.961, -8.573], [0.014, 6.025, -8.48], [4.028, 6.025, -8.48], [4.019, 12.049, -7.178], [0.004, 12.049, -7.178], [0.001, 4.019, -7.051], [4.016, 4.019, -7.051], [8.03, 8.031, -7.05], [4.015, 8.03, -7.05], [6.025, 0.0, -5.74], [6.024, 4.017, -5.657], [6.023, 8.027, -5.656], [2.011, 0.0, -5.741], [2.009, 4.017, -5.657], [2.009, 8.027, -5.657], [6.022, 10.037, -4.256], [6.022, 2.007, -4.256], [6.022, 6.022, -4.256], [2.007, 10.037, -4.256], [2.007, 2.007, -4.256], [2.007, 6.022, -4.256], [0.0, 10.037, -2.844], [0.0, 2.007, -2.844], [0.0, 6.022, -2.844], [4.015, 10.037, -2.844], [4.015, 2.007, -2.844], [4.015, 6.022, -2.844], [0.0, 0.0, -1.422], [8.029, 4.015, -1.422], [8.029, 8.029, -1.422], [4.015, 12.044, -1.422], [4.015, 4.015, -1.422], [4.015, 8.029, -1.422], [6.022, 0.0, 0.0], [6.022, 4.015, 0.0], [6.022, 8.029, 0.0], [2.007, 0.0, 0.0], [2.007, 4.015, 0.0], [2.007, 8.029, 0.0], [6.022, 10.037, 1.411], [6.022, 2.007, 1.411], [6.022, 6.022, 1.411], [2.007, 10.037, 1.411], [2.007, 2.007, 1.411], [2.007, 6.022, 1.411], [0.0, 10.037, 2.822], [0.0, 2.007, 2.822], [0.0, 6.022, 2.822], [4.015, 10.037, 2.822], [4.015, 2.007, 2.822], [4.015, 6.022, 2.822], [0.0, 0.0, 4.245], [8.029, 4.015, 4.245], [8.029, 8.029, 4.245], [4.015, 12.044, 4.245], [4.015, 4.015, 4.245], [4.015, 8.029, 4.245], [6.057, 0.019, 5.671], [6.033, 4.036, 5.638], [5.989, 8.004, 5.633], [2.027, 0.03, 5.752], [2.024, 3.98, 5.709], [1.977, 8.018, 5.638], [1.904, 6.028, 7.07], [5.942, 6.023, 7.075], [5.806, 9.938, 7.095], [1.908, 9.989, 7.102], [2.1, 2.047, 7.318], [5.982, 2.182, 7.243], [6.534, 12.059, 7.956], [7.863, 9.654, 8.467], [3.903, 6.091, 8.484], [7.909, 6.23, 8.514], [3.832, 9.501, 8.539], [0.004, 3.053, 8.582], [4.159, 3.237, 8.651], [4.355, 0.341, 8.725], [0.713, 0.264, 8.811], [2.665, 1.668, 9.904], [6.76, 1.661, 10.017], [2.791, 11.0, 10.056], [6.913, 4.67, 10.028], [6.977, 7.878, 10.029], [2.963, 7.777, 10.032], [2.881, 4.711, 10.102], [6.877, 10.95, 10.17], [0.802, 9.375, 10.813], [4.785, 9.377, 10.812], [4.827, 6.26, 10.793], [0.791, 6.277, 10.79], [0.769, 3.182, 10.835], [4.784, 3.22, 10.943], [4.793, 0.308, 11.026], [0.784, 0.284, 11.1], [2.776, 9.327, 11.405], [6.802, 6.29, 11.379], [2.771, 3.234, 11.445], [6.795, 3.24, 11.47], [6.78, 9.33, 11.448], [2.774, 6.284, 11.431], [2.807, 0.302, 11.56], [6.801, 0.296, 11.591], [5.815, 7.808, 11.714], [1.804, 7.81, 11.72], [5.836, 4.775, 11.772], [1.788, 4.767, 11.793], [1.825, 10.802, 11.874], [5.84, 1.783, 11.904], [1.837, 1.782, 11.896], [5.81, 10.81, 11.888], [3.823, 7.799, 12.596], [7.837, 7.804, 12.597], [7.841, 4.78, 12.62], [3.819, 10.789, 12.692], [3.815, 4.801, 12.643], [7.824, 10.769, 12.711], [3.815, 1.791, 12.738], [7.831, 1.805, 12.735], [5.834, 0.267, 13.469], [1.825, 0.261, 13.465], [5.831, 3.306, 13.404], [1.814, 3.299, 13.39], [5.841, 6.301, 13.324], [1.816, 6.304, 13.34], [5.826, 9.28, 13.376], [1.822, 9.285, 13.37], [3.833, 0.264, 14.205], [7.85, 0.264, 14.2], [3.828, 3.294, 14.173], [7.846, 3.295, 14.174], [3.838, 6.298, 14.111], [7.85, 6.295, 14.107], [3.832, 9.292, 14.148], [7.847, 9.288, 14.153], [2.894, 10.799, 14.559], [6.907, 10.799, 14.566], [2.89, 1.778, 14.581], [6.905, 1.779, 14.581], [2.894, 4.795, 14.516], [6.912, 4.797, 14.51], [2.899, 7.794, 14.496], [6.913, 7.79, 14.496], [0.913, 10.797, 15.309], [4.926, 10.796, 15.31], [0.91, 1.778, 15.315], [4.924, 1.78, 15.319], [0.917, 4.794, 15.261], [4.932, 4.799, 15.261], [0.918, 7.795, 15.252], [4.933, 7.792, 15.251], [6.923, 0.266, 16.095], [2.909, 0.266, 16.097], [6.926, 3.273, 16.068], [2.912, 3.272, 16.069], [6.934, 6.295, 16.021], [2.918, 6.294, 16.02], [6.929, 9.308, 16.057], [2.915, 9.309, 16.056], [4.939, 0.266, 16.855], [0.924, 0.267, 16.854], [4.944, 3.272, 16.808], [0.93, 3.271, 16.808], [4.948, 6.293, 16.76], [0.934, 6.292, 16.76], [4.947, 9.308, 16.802], [0.933, 9.309, 16.802], [4.012, 10.819, 17.218], [8.027, 10.818, 17.217], [4.011, 1.758, 17.223], [8.026, 1.758, 17.221], [4.012, 4.776, 17.159], [8.026, 4.776, 17.159], [4.013, 7.806, 17.154], [8.028, 7.806, 17.154], [2.022, 10.832, 18.007], [6.036, 10.832, 18.006], [2.021, 1.744, 18.012], [6.036, 1.744, 18.011], [2.01, 4.774, 17.919], [6.025, 4.774, 17.919], [2.012, 7.806, 17.916], [6.027, 7.807, 17.916]]}, "structure_relaxed_in_r2scan": {"lattice_angstrom": [[8.029, 0.0, 0.0], [0.0, 12.044, 0.0], [-3.04, -5.758, 32.49]], "species": ["Ni", "Ni", "Ni", "Ni", "Ni", "Ni", "Ni", "Ni", "B", "B", "B", "B", "B", "B", "B", "B", "B", "B", "B", "B", "B", "B", "B", "B", "Ni", "Ni", "Ni", "Ni", "Ni", "Ni", "Ni", "Ni", "Ni", "Ni", "Ni", "Ni", "Ni", "Ni", "Ni", "Ni", "Al", "Al", "Al", "Al", "Al", "Al", "As", "As", "As", "As", "As", "As", "Ga", "Ga", "Ga", "Ga", "Ga", "Ga", "As", "As", "As", "As", "As", "As", "Al", "Al", "Al", "Al", "Al", "Al", "As", "As", "As", "As", "As", "As", "Ga", "Ga", "Ga", "Ga", "Ga", "Ga", "As", "As", "As", "As", "As", "As", "Al", "Al", "Al", "Al", "Al", "Al", "As", "As", "As", "As", "As", "As", "Ga", "Ga", "Ga", "Ga", "Ga", "Ga", "As", "As", "As", "As", "As", "As", "Al", "Al", "Al", "Al", "Al", "Al", "Ni", "As", "As", "As", "As", "As", "Ga", "Ga", "Ga", "Ni", "Ni", "Ni", "Ni", "Ni", "Ni", "Ni", "Ni", "Ni", "Ni", "Ni", "Ni", "Ni", "Ni", "Ni", "Ni", "B", "B", "B", "B", "B", "B", "B", "B", "B", "B", "B", "B", "B", "B", "B", "B", "Ni", "Ni", "Ni", "Ni", "Ni", "Ni", "Ni", "Ni", "Ni", "Ni", "Ni", "Ni", "Ni", "Ni", "Ni", "Ni", "B", "B", "B", "B", "B", "B", "B", "B", "B", "B", "B", "B", "B", "B", "B", "B", "Ni", "Ni", "Ni", "Ni", "Ni", "Ni", "Ni", "Ni", "Ni", "Ni", "Ni", "Ni", "Ni", "Ni", "Ni", "Ni", "B", "B", "B", "B", "B", "B", "B", "B", "B", "B", "B", "B", "B", "B", "B", "B", "Ni", "Ni", "Ni", "Ni", "Ni", "Ni", "Ni", "Ni"], "cartesian_positions_angstrom": [[3.006, 0.008, -13.863], [7.021, 0.007, -13.865], [3.007, 3.06, -13.787], [7.02, 3.059, -13.787], [3.006, 8.999, -13.783], [7.02, 8.998, -13.784], [7.015, 6.027, -13.677], [3.002, 6.025, -13.673], [1.004, 3.019, -12.997], [5.021, 3.018, -12.997], [1.004, 9.038, -12.995], [5.019, 9.038, -12.993], [1.015, 0.008, -13.042], [5.03, 0.007, -13.042], [1.037, 6.026, -12.895], [5.052, 6.027, -12.896], [4.023, 1.494, -12.662], [8.037, 1.494, -12.661], [8.036, 10.564, -12.659], [4.022, 10.564, -12.659], [0.03, 7.555, -12.509], [0.029, 4.498, -12.513], [4.045, 4.498, -12.512], [4.045, 7.557, -12.509], [2.024, 1.494, -12.105], [6.04, 1.492, -12.104], [2.023, 10.565, -12.103], [6.039, 10.567, -12.101], [2.03, 4.459, -11.824], [6.045, 4.46, -11.824], [2.029, 7.595, -11.824], [6.043, 7.594, -11.823], [3.975, 0.008, -11.338], [7.994, 0.008, -11.338], [0.003, 9.152, -11.212], [0.006, 2.903, -11.21], [4.02, 2.904, -11.212], [4.02, 9.155, -11.208], [-0.0, 6.025, -11.159], [4.015, 6.026, -11.159], [6.018, 2.503, -9.985], [6.018, 9.556, -9.983], [2.003, 2.502, -9.984], [2.0, 9.558, -9.984], [2.0, 6.023, -9.906], [6.016, 6.027, -9.905], [4.016, 2.111, -8.581], [0.001, 2.112, -8.58], [4.014, 9.935, -8.579], [-0.0, 9.938, -8.575], [-0.003, 6.025, -8.462], [4.012, 6.025, -8.463], [4.016, 12.046, -7.203], [0.001, 12.046, -7.201], [-0.01, 4.023, -7.046], [4.004, 4.022, -7.046], [8.019, 8.026, -7.043], [4.004, 8.025, -7.044], [6.023, 0.0, -5.744], [6.014, 4.019, -5.647], [6.014, 8.025, -5.645], [2.01, 0.001, -5.744], [1.999, 4.019, -5.646], [2.0, 8.026, -5.645], [6.022, 10.037, -4.256], [6.022, 2.007, -4.256], [6.022, 6.022, -4.256], [2.007, 10.037, -4.256], [2.007, 2.007, -4.256], [2.007, 6.022, -4.256], [0.0, 10.037, -2.844], [0.0, 2.007, -2.844], [0.0, 6.022, -2.844], [4.015, 10.037, -2.844], [4.015, 2.007, -2.844], [4.015, 6.022, -2.844], [0.0, 0.0, -1.422], [8.029, 4.015, -1.422], [8.029, 8.029, -1.422], [4.015, 12.044, -1.422], [4.015, 4.015, -1.422], [4.015, 8.029, -1.422], [6.022, 0.0, 0.0], [6.022, 4.015, 0.0], [6.022, 8.029, 0.0], [2.007, 0.0, 0.0], [2.007, 4.015, 0.0], [2.007, 8.029, 0.0], [6.022, 10.037, 1.411], [6.022, 2.007, 1.411], [6.022, 6.022, 1.411], [2.007, 10.037, 1.411], [2.007, 2.007, 1.411], [2.007, 6.022, 1.411], [0.0, 10.037, 2.822], [0.0, 2.007, 2.822], [0.0, 6.022, 2.822], [4.015, 10.037, 2.822], [4.015, 2.007, 2.822], [4.015, 6.022, 2.822], [0.0, 0.0, 4.245], [8.029, 4.015, 4.245], [8.029, 8.029, 4.245], [4.015, 12.044, 4.245], [4.015, 4.015, 4.245], [4.015, 8.029, 4.245], [6.059, 0.05, 5.681], [6.036, 4.07, 5.61], [5.988, 8.027, 5.618], [2.032, 0.039, 5.748], [2.026, 3.976, 5.7], [1.976, 8.023, 5.612], [1.89, 6.039, 7.056], [5.932, 6.053, 7.076], [5.81, 9.968, 7.089], [1.902, 9.978, 7.095], [2.111, 2.05, 7.345], [6.008, 2.237, 7.227], [6.568, 12.105, 7.974], [7.854, 9.628, 8.442], [3.888, 6.071, 8.462], [7.904, 6.216, 8.505], [3.832, 9.513, 8.517], [0.025, 2.994, 8.55], [4.198, 3.228, 8.644], [4.374, 0.327, 8.724], [0.762, 0.214, 8.793], [2.722, 1.691, 9.98], [6.793, 1.67, 10.072], [2.802, 10.99, 10.086], [6.947, 4.66, 10.06], [6.991, 7.884, 10.025], [2.98, 7.771, 10.028], [2.916, 4.706, 10.118], [6.881, 10.917, 10.167], [0.819, 9.359, 10.82], [4.791, 9.376, 10.806], [4.84, 6.248, 10.8], [0.81, 6.283, 10.783], [0.785, 3.176, 10.842], [4.795, 3.212, 10.94], [4.788, 0.3, 11.024], [0.78, 0.289, 11.079], [2.794, 9.322, 11.425], [6.819, 6.291, 11.39], [2.782, 3.236, 11.483], [6.809, 3.232, 11.495], [6.792, 9.323, 11.468], [2.792, 6.282, 11.446], [2.801, 0.297, 11.577], [6.804, 0.281, 11.589], [5.815, 7.806, 11.714], [1.81, 7.807, 11.732], [5.848, 4.772, 11.782], [1.791, 4.764, 11.79], [1.821, 10.799, 11.883], [5.841, 1.771, 11.92], [1.829, 1.782, 11.916], [5.815, 10.803, 11.895], [3.836, 7.797, 12.6], [7.845, 7.792, 12.602], [7.859, 4.795, 12.631], [3.827, 10.78, 12.701], [3.835, 4.795, 12.653], [7.842, 10.766, 12.716], [3.824, 1.792, 12.757], [7.843, 1.8, 12.754], [5.821, 0.259, 13.465], [1.814, 0.261, 13.466], [5.831, 3.302, 13.412], [1.814, 3.303, 13.413], [5.842, 6.301, 13.35], [1.826, 6.302, 13.363], [5.83, 9.277, 13.398], [1.823, 9.275, 13.392], [3.83, 0.261, 14.221], [7.845, 0.262, 14.217], [3.832, 3.294, 14.195], [7.847, 3.294, 14.194], [3.849, 6.297, 14.136], [7.86, 6.294, 14.132], [3.839, 9.293, 14.17], [7.859, 9.288, 14.17], [2.896, 10.796, 14.574], [6.912, 10.798, 14.576], [2.886, 1.776, 14.599], [6.903, 1.778, 14.596], [2.9, 4.797, 14.53], [6.914, 4.796, 14.524], [2.907, 7.794, 14.508], [6.922, 7.79, 14.508], [0.918, 10.798, 15.322], [4.931, 10.801, 15.323], [0.912, 1.776, 15.324], [4.925, 1.777, 15.32], [0.921, 4.796, 15.274], [4.938, 4.796, 15.273], [0.922, 7.792, 15.27], [4.938, 7.795, 15.265], [6.901, 0.27, 16.126], [2.886, 0.266, 16.128], [6.906, 3.268, 16.1], [2.891, 3.268, 16.099], [6.916, 6.294, 16.047], [2.903, 6.296, 16.047], [6.912, 9.313, 16.081], [2.899, 9.313, 16.087], [4.915, 0.268, 16.875], [0.899, 0.267, 16.878], [4.923, 3.269, 16.831], [0.909, 3.269, 16.832], [4.933, 6.294, 16.78], [0.917, 6.294, 16.781], [4.928, 9.314, 16.825], [0.912, 9.314, 16.824], [3.991, 10.821, 17.23], [8.008, 10.821, 17.228], [3.994, 1.759, 17.232], [8.007, 1.758, 17.234], [3.999, 4.777, 17.173], [8.013, 4.777, 17.175], [4.0, 7.809, 17.17], [8.014, 7.809, 17.172], [1.995, 10.831, 18.03], [6.01, 10.831, 18.028], [1.994, 1.748, 18.037], [6.01, 1.747, 18.038], [2.001, 4.778, 17.939], [6.016, 4.779, 17.94], [2.003, 7.809, 17.933], [6.018, 7.812, 17.933]]}}], "notes_on_the_results": {"notes": ["the search could add or remove atoms at the chemical potentials given, as if from a reservoir, and the interface energy includes what that gained; had the two crystals been their only source, with pure elements left over or the alloy's proportions shifted, the same cells would give 1.47 J/m², or less if those elements reacted in turn", "along (001) this ordered alloy is a stack of pure planes, and the search tried only three of each face's four endings, so which parent compound's layer meets the contact, and a surplus of up to a plane, may come from that limit or from only a slight preference"]}, "run_times": ["structure search with the learned potential PET-MAD, 8 runs (178 to 231 atoms): 1,039 to 1,756 s each on 16 vCPUs (AMD EPYC).", "r²SCAN relaxation in our DFT code (231 atoms): 274 s on 16 vCPUs (AMD EPYC).", "r²SCAN single point in our DFT code (231 atoms): 309 s on 60 vCPUs (AMD EPYC)."]}